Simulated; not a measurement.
{"formula": "AgBr", "space_group": "Fm-3m", "property": "the optical frequencies, with the atoms that move in each", "method": {"name": "lattice dynamics at Γ, starting from the crystal as relaxed in PBEsol", "program": "our DFT code", "run_in": "PBEsol", "as_run": ["Our DFT code calculated the vibrations at Γ by perturbation theory in PBEsol, for the relaxed crystal."], "in_general": "The harmonic frequencies at the zone centre of the primitive cell are calculated in the ground state's own method and magnetic order, for a metal or an insulator. They leave out the longitudinal shift, anharmonicity and the rest of the zone, so they can't show that a crystal is stable. Against 15 or more crystals' measurements, r²SCAN's and HSE06's highest frequency was typically 2 or 3% off, more if soft. Our DFT code gives the force constants, or VASP the forces on displaced atoms, from which our own scripts take them. The scripts impose the crystal's symmetry and the acoustic sum rule, and find the modes."}, "notes": ["Our DFT code calculated the vibrations at Γ by perturbation theory in PBEsol, for the relaxed crystal."], "values": {"lowest_optical_vibration_at_Γ_in_cm⁻¹": 86, "highest_vibration_at_Γ_without_the_longitudinal_shift_in_cm⁻¹": 86}, "structure": {"cell": {"a": 5.675}, "sites": [["Ag", "4a", 0, 0, 0], ["Br", "4b", 0.5, 0.5, 0.5]], "relaxed_in": "PBEsol", "starting_structure": "a measured one from the Crystallography Open Database"}, "notes_on_the_results": {"notes": ["Optical vibrations at Γ in cm⁻¹: 86 (×3). Its kinetic energy is 57% Br and 43% Ag. In a polar crystal these are the transverse frequencies.", "Each element's frequency in cm⁻¹, if one of its atoms moved in every primitive cell, all in step, with the other atoms held, as a root mean square over sites and directions: Ag 56 and Br 66. The root mean square of all the frequencies at Γ, with the three acoustic ones as zero, is 61 cm⁻¹."]}, "run_times": {"this_calculation": ["Our DFT code, PBEsol DFPT Γ-point phonons with their ground state (2 atoms, 7×7×7 k-mesh): 3 s on 4 vCPUs (Intel Xeon)."]}}